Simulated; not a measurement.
{"material": "amorphous Ti₈₂La₁₈ oxide", "family": "amorphous high-κ oxides", "design": {"base": "Ti", "second": "La", "second_percent": 18, "third": null, "third_percent": 0, "fourth": null, "fourth_percent": 0, "nitrogen": 0}, "nominal_atomic_percent": {"La": 6.19, "O": 65.64, "Ti": 28.18}, "method": "One cell of this glass, which learned potentials quenched from the melt and DFT then relaxed. One cell's values scatter about the glass's. Springs kept the hot anions from pairing. So fast a quench leaves more disorder than a real glass has, and the composition may really crystallise or unmix. VASP then calculated the cells in r²SCAN+rVV10 at one k-point, without spin. A learned potential proposes how the ions follow a strain or a field, and directions in which it slides are pinned. That can leave one cell's modulus a fifth too high. The moduli are Voigt's averages, an upper bound. Neighbours are counted within 1.32 times the cation's usual distance to its three nearest anions, and their means are over the cations. The mean bond length averages each kind of bond's median. The formation energy is from the elements' crystals and molecules, with no correction. The electrons' responses are plain r²SCAN's. The spectrum is of independent electrons on a finer mesh, with the empty bands raised by HSE06's shift. Tauc's line is fitted where α is 30,000 to 200,000 per cm, and no gap is given where it ends well below the cells' lowest transitions. The index is at 633 nm, from ε∞ in a finite field, with that spectrum's dispersion.", "check_against_measurements": {"summary": "Against measurements on dense films and bulk glasses of oxides and oxynitrides, this method's mean error, and its root-mean-square error in a change, were: density 1% low and 5% (45 cases); Young's modulus 18% low and 21% (29 cases); index 1% high and 3% (34 cases); dielectric constant κ 3% low and 37% (76 cases); Tauc gap 13% low and 23% (31 cases, and 1 with no value). Over amorphous materials of all sorts, they were 1% high and 2% for 50 bond lengths, and 1% high and 13% for 53 coordination numbers. No formation energy or thermal conductivity was compared.", "properties": {"density": {"bar": "met", "least_change_taken_as_resolved": "12%"}, "Young's modulus": {"bar": "missed, with an error in a change of 21% (23% among films), against a bar of 11% and 64% for predicting no change", "least_change_taken_as_resolved": "26%"}, "refractive index": {"bar": "missed, with an error in a change of 4.1% among films, against a bar of 3.5% and 19% for predicting no change", "least_change_taken_as_resolved": "7%"}, "dielectric constant κ": {"bar": "missed, with an error in a change of 37% (45% among films), against a bar of 15% and 90% for predicting no change", "least_change_taken_as_resolved": "57%"}, "Tauc gap": {"bar": "missed, with an error in a change of 23%, against a bar of 9% and 39% for predicting no change", "least_change_taken_as_resolved": "26%"}, "mean bond length": {"bar": "missed, with an error in a change of 2.7% among films, against a bar of 2% and 22% for predicting no change", "least_change_taken_as_resolved": "4%"}, "mean coordination number": {"bar": "missed, with an error in a change of 13% (15% among films), against a bar of 10% and 69% for predicting no change", "least_change_taken_as_resolved": "17%"}}}, "atoms_in_the_cell": {"La": 6, "O": 65, "Ti": 28}, "density_g_per_cm3": 4.64, "youngs_modulus_gpa": 111.139, "mean_coordination": 6.265, "mean_bond_length_angstrom": 2.098, "formation_energy_ev_per_atom": -3.436, "bulk_modulus_gpa": 116.922, "shear_modulus_gpa": 41.421, "failures": [], "structure_from_the_learned_potential": {"cubic_cell_side_angstrom": 10.487, "positions_angstrom": {"La": [[3.935, 1.355, 5.66], [4.953, 10.104, 2.195], [9.008, 10.163, 2.016], [6.335, 6.296, 2.172], [6.064, 4.519, 9.344], [2.927, 1.207, 9.662]], "O": [[9.458, 4.928, 0.202], [0.565, 3.021, 3.116], [5.821, 8.673, 6.268], [2.447, 3.959, 9.885], [0.806, 9.026, 9.639], [4.712, 7.657, 3.104], [10.353, 2.831, 0.791], [8.418, 1.702, 3.212], [2.218, 7.12, 0.011], [2.988, 7.864, 8.286], [0.632, 0.904, 8.67], [0.941, 5.581, 1.637], [8.624, 8.766, 10.339], [0.559, 3.289, 5.598], [0.003, 3.397, 8.258], [9.227, 5.975, 6.272], [9.037, 9.729, 7.704], [9.5, 1.453, 6.161], [5.277, 7.745, 8.578], [5.034, 10.181, 4.476], [5.598, 1.988, 3.167], [4.132, 4.78, 8.004], [7.694, 2.138, 8.299], [5.682, 8.317, 0.531], [2.471, 2.377, 7.575], [7.003, 0.771, 5.801], [3.94, 10.348, 7.587], [3.258, 1.868, 1.551], [6.35, 5.349, 6.976], [7.637, 7.496, 7.827], [10.32, 5.316, 3.852], [8.327, 4.528, 8.585], [2.648, 0.18, 3.599], [9.894, 6.82, 8.917], [4.561, 6.641, 5.736], [5.188, 2.072, 9.611], [7.134, 6.188, 4.518], [4.94, 4.439, 4.227], [7.146, 9.402, 3.151], [6.819, 0.86, 1.212], [2.928, 8.71, 5.448], [5.766, 3.992, 1.65], [1.298, 5.655, 7.85], [5.603, 2.948, 6.46], [0.153, 0.564, 3.775], [8.251, 4.185, 2.759], [2.833, 2.738, 3.947], [6.555, 10.089, 9.169], [2.89, 4.327, 5.938], [2.062, 6.109, 4.183], [3.388, 9.442, 0.267], [0.116, 8.393, 4.243], [0.585, 8.215, 6.939], [8.104, 8.349, 5.469], [3.228, 4.702, 2.153], [8.288, 3.493, 5.32], [8.813, 6.65, 2.183], [4.42, 5.991, 0.175], [7.562, 3.029, 0.228], [1.504, 0.478, 6.026], [8.966, 0.951, 10.193], [2.165, 8.159, 2.696], [1.158, 0.186, 1.289], [0.021, 8.106, 1.448], [7.351, 6.511, 10.42]], "Ti": [[6.886, 8.343, 9.512], [1.183, 7.529, 8.462], [4.771, 4.716, 6.067], [9.789, 5.213, 7.865], [1.797, 1.488, 2.573], [4.096, 7.723, 10.026], [2.452, 4.224, 7.963], [8.59, 5.108, 4.551], [1.661, 4.198, 4.46], [4.366, 3.414, 2.811], [7.373, 2.331, 6.533], [9.807, 10.123, 9.236], [9.239, 3.069, 9.843], [1.4, 9.758, 4.706], [10.021, 4.346, 1.895], [2.588, 5.319, 0.61], [6.803, 1.28, 9.804], [0.593, 1.851, 7.126], [1.676, 8.868, 0.979], [3.465, 7.305, 4.305], [6.647, 6.976, 6.239], [9.107, 6.841, 0.39], [9.771, 2.093, 4.444], [7.048, 2.573, 2.137], [4.112, 8.693, 7.07], [0.523, 7.07, 3.054], [6.722, 9.707, 4.914], [9.169, 8.086, 6.879]]}}, "structure_relaxed_by_dft": {"cubic_cell_side_angstrom": 10.478, "positions_angstrom": {"La": [[3.972, 1.362, 5.665], [4.943, 10.089, 2.186], [9.003, 10.172, 1.997], [6.348, 6.313, 2.182], [6.037, 4.514, 9.364], [2.925, 1.192, 9.652]], "O": [[9.395, 4.894, 0.226], [0.585, 3.02, 3.097], [5.841, 8.675, 6.289], [2.43, 3.982, 9.867], [0.831, 9.026, 9.618], [4.702, 7.632, 3.097], [10.348, 2.823, 0.783], [8.414, 1.72, 3.204], [2.217, 7.12, 0.008], [3.011, 7.802, 8.274], [0.622, 0.909, 8.672], [0.891, 5.612, 1.589], [8.643, 8.74, 10.325], [0.566, 3.269, 5.586], [10.465, 3.392, 8.244], [9.193, 5.997, 6.264], [9.038, 9.745, 7.683], [9.475, 1.457, 6.15], [5.301, 7.706, 8.58], [5.004, 10.123, 4.479], [5.597, 2.002, 3.195], [4.12, 4.803, 7.988], [7.673, 2.139, 8.289], [5.68, 8.293, 0.543], [2.466, 2.374, 7.574], [6.948, 0.808, 5.775], [3.917, 10.309, 7.573], [3.283, 1.839, 1.545], [6.345, 5.369, 6.982], [7.673, 7.518, 7.826], [10.317, 5.288, 3.851], [8.305, 4.531, 8.568], [2.648, 0.153, 3.592], [9.931, 6.769, 8.972], [4.54, 6.659, 5.742], [5.18, 2.069, 9.587], [7.118, 6.215, 4.52], [4.912, 4.483, 4.206], [7.139, 9.402, 3.147], [6.792, 0.872, 1.213], [2.912, 8.693, 5.445], [5.745, 3.998, 1.642], [1.281, 5.648, 7.791], [5.605, 2.99, 6.452], [0.155, 0.563, 3.774], [8.226, 4.194, 2.76], [2.843, 2.704, 3.952], [6.569, 10.063, 9.17], [2.894, 4.306, 5.923], [2.046, 6.091, 4.166], [3.396, 9.423, 0.247], [0.127, 8.368, 4.256], [0.598, 8.205, 6.95], [8.116, 8.382, 5.447], [3.132, 4.629, 2.168], [8.296, 3.509, 5.311], [8.86, 6.643, 2.233], [4.406, 5.968, 0.198], [7.543, 3.011, 0.225], [1.498, 0.488, 6.025], [8.95, 0.941, 10.183], [2.163, 8.133, 2.679], [1.17, 0.183, 1.286], [0.015, 8.126, 1.443], [7.381, 6.512, 10.43]], "Ti": [[6.894, 8.309, 9.508], [1.2, 7.506, 8.47], [4.758, 4.75, 6.063], [9.768, 5.209, 7.85], [1.823, 1.478, 2.578], [4.104, 7.705, 10.02], [2.445, 4.228, 7.941], [8.575, 5.124, 4.533], [1.668, 4.182, 4.439], [4.369, 3.418, 2.814], [7.364, 2.357, 6.522], [9.797, 10.105, 9.23], [9.223, 3.073, 9.835], [1.395, 9.753, 4.708], [10.007, 4.329, 1.902], [2.576, 5.315, 0.62], [6.792, 1.27, 9.783], [0.595, 1.84, 7.125], [1.675, 8.858, 0.975], [3.441, 7.297, 4.286], [6.664, 6.982, 6.248], [9.143, 6.832, 0.411], [9.77, 2.093, 4.443], [7.033, 2.57, 2.134], [4.105, 8.656, 7.041], [0.497, 7.053, 3.053], [6.706, 9.71, 4.906], [9.179, 8.112, 6.843]]}}, "run_times": ["melt and quench on the learned potential PET-MAD-S 1.6, 6 runs (99 atoms): 5,981 to 8,918 s each on 4 vCPUs (AMD EPYC, Intel Xeon).", "r²SCAN+rVV10 relaxation in VASP, 6 runs (99 atoms): 430 to 1,816 s each on 16 vCPUs (AMD EPYC, Intel Xeon).", "r²SCAN response to a field in VASP, 4 runs (99 atoms): 1,876 to 2,862 s each on 16 vCPUs (AMD EPYC, Intel Xeon).", "r²SCAN+rVV10 force constants in VASP, 4 runs (99 atoms): 866 to 1,878 s each on 16 vCPUs (AMD EPYC, Intel Xeon).", "r²SCAN+rVV10 elastic constants in VASP, 6 runs (99 atoms): 1,166 to 3,799 s each on 16 vCPUs (AMD EPYC).", "HSE06 levels in VASP, 4 runs (99 atoms): 238 to 409 s each on 16 vCPUs (AMD EPYC, Intel Xeon).", "r²SCAN optical spectrum in VASP, 4 runs (99 atoms): 798 to 1,253 s each on 16 vCPUs (AMD EPYC, Intel Xeon)."]}